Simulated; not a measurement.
{"formula": "RbSbBrF3", "space_group": "P-1", "property": "point defect", "of": {"defect": "O on Br's site"}, "method": {"name": "r²SCAN supercell at one k-point, searched from several starting structures in PBEsol, corrected for its size, and set against HSE06's band edges", "program": "VASP 6.6.1, with our DFT code for the band edges and the permittivity, and pydefect 0.10.1 for the correction", "known_error": "Twenty-four acceptors' levels were 0.26 eV from measured ones on average, and mostly too deep; formation energies were 0.5 eV off for Schottky and Frenkel pairs, nearly all in halides, and a like calculation of neutral oxygen vacancies was 0.8 eV off."}, "notes": ["Charges from +1 to −1 were calculated, in a supercell of 48 atoms whose images lie 9.8 Å apart. There, at one mean-value k-point, away from Γ, VASP relaxed nine defect structures with PBEsol, and then, with r²SCAN, the best at each charge that the defect held. A relaxation stops, often at its first step in the second functional, once it is predicted to gain under 4 meV more in the first or 8 meV in the second, and that gain is counted. One that runs out of steps may have up to 50 meV left. The size correction (after Kumagai and Oba) uses a static permittivity of 5.6 to 10.1 by axis.", "The band edges are HSE06's, by our DFT code, 4.8 eV apart. Aligned by the mean electrostatic potential, HSE06's valence-band top lies 0.40 eV below r²SCAN's, and its conduction-band bottom 0.19 eV above r²SCAN's, whose gap is 4.18 eV with the supercell's settings. These values leave out spin–orbit coupling, which narrows the ground state's gap by 0.08 eV. Unless it is said below, a deep level stays put while those edges move, so its depth changes by that edge's shift.", "Only the nearest neighbours are listed, so longer bonds may be left out.", "The remaining notes are on the crystal's structure and ground state.", "The gap of a halide in r²SCAN is typically 25 to 35% too narrow, by our tests."], "caution": "Some of these results are doubtful; see the notes after them.", "values": {"stable_charges": null, "transition_levels": null, "formation_energy_with_fermi_level_at_valence_band_top_eV": null, "formation_energy_with_fermi_level_in_mid_gap_eV": null}, "structure": {"cell": {"a": 4.494, "b": 7.7, "c": 8.97, "alpha": 110.45, "beta": 100.04, "gamma": 104.07}, "sites": [["Rb", "2i", 0.0148, 0.189, 0.3504], ["Sb", "2i", 0.314, 0.6608, 0.2078], ["Br", "2i", 0.437, 0.2675, 0.0714], ["F", "2i", 0.2209, 0.2584, 0.6988], ["F", "2i", 0.305, 0.6232, 0.415], ["F", "2i", 0.3962, 0.9446, 0.3189]], "relaxed_in": "r²SCAN", "starting_structure": "a measured one from the Crystallography Open Database"}, "ground_state": {"method": "r²SCAN", "program": "our DFT code", "energy_above_hull_meV_per_atom": 0, "magnetic_order": "none"}, "notes_on_the_results": {"notes": ["The defect's levels aren't settled, since at a charge of +1 the whole cell rearranged. Started from the same rearrangement, the perfect supercell gains nothing that matters in PBEsol, so the rearrangement is the defect's own, and reaches too far for this cell.", "The study goes on without counting those runs of the defect, so none of the numbers below is settled. As the Fermi level rises through the gap, the defect's charge goes from 0 to −1. (0/−1) lies 2.26 eV above the valence-band top and 2.51 eV below the conduction-band bottom: its hole traps itself on and around one Sb (one with 1 Br, 3 F and 1 O neighbours). That comes from the closed shell's own orbital, counted from the band edge, which avoids the self-interaction that spreads such a carrier. This level moves with that edge, so HSE06's shift is no part of its depth. In our tests a carrier that spreads this far over its neighbours came out 0.2 to 0.3 eV too deep in a cell of the usual size. A missing state could only deepen the acceptor level.", "At a charge of −1, it has 2 Sb at 2.04 Å and 4 F at 2.65 to 3.04 Å, where Br had 2 Sb at 3.07 Å, 4 F at 3.29 to 3.61 Å and 3 Rb at 3.52 to 3.92 Å (of which 3 Rb are now 4.38 to 4.42 Å away), and lies 1.1 Å off the site. At a charge of 0 the defect has the trapped hole. 32% of its orbital is on one Sb, with 24% on one O, 20% in all on two F and 13% on one Br nearby. The Sb's 3 bonds to F, of 2.00 to 2.25 Å, shorten by between 0.04 and 0.21 Å, its bond to O, of 2.02 Å, shortens by 0.07 Å, and its bond to Br, of 3.08 Å, shortens by 0.26 Å. The Sb moves 0.18 Å relative to those neighbours.", "Formation energy, not settled: 1.28 eV with the Fermi level in mid-gap (1.41 eV at the valence-band top and −1.10 eV at the conduction-band bottom), under the conditions of growth that favour the defect most, with chemical potentials, counted from the elements at 0 K, of −2.15 eV for O and −1.08 eV for Br, in equilibrium with Br₂ gas at 1000 K and 1 bar, solid RbBr from the Materials Project, solid Sb₈O₁₁Br₂ from the Materials Project and solid RbSbF₄ (structure by analogy). Where the energy is below zero, the defect would form until it had moved the Fermi level.", "At a charge of 0 the defect can capture an electron from the conduction-band bottom, which frees 2.51 eV. Its luminescence isn't settled, since its levels aren't, so these numbers are only for information. The atoms then move, by 4.2 amu^½ Å in mass-weighted distance, and give 1.11 eV to phonons, so the emission peaks at 1.40 eV. Of that relaxation, 0.35 eV is the correction for the cell's size, mostly for the ions' polarisation beyond it. The motion and its forces are only those within the cell. By the forces that set off that motion, the phonons' mean energy is 54 meV, and so the Huang–Rhys factor is 20. That makes the band 0.58 eV wide at half its height in the cold, and 0.65 eV at 300 K. The two states' parabolas cross 0.44 eV up, which is the classical barrier to capture without light. Any error in HSE06's gap passes into these energies.", "At a charge of +1 at least one starting structure didn't settle, or rearranged the whole cell, and is left out. At a charge of +1, r²SCAN's own state would be stable. It is left out, since this method can't put a further hole's energy on the same footing as the trapped first one's, so the defect may well turn positive.", "These further numbers aren't settled. A state at a charge of +1 isn't counted, since the whole cell rearranged. If it is counted, then by r²SCAN's own states, at +1, 0 and −1, without the trapped one, (+1/−1) lies 1.87 eV above the valence-band top."]}, "run_times": {"this_property": ["Our DFT code, r²SCAN single point (12 atoms, 45 k-points): 10 s on 4 vCPUs (Intel Xeon).", "Our DFT code, r²SCAN single point (12 atoms, 168 k-points): 9 s on 16 vCPUs (AMD EPYC).", "Our DFT code, HSE06 single point with band energies (12 atoms, 24 k-points, bands at 5 k-points): 96 s on 16 vCPUs (AMD EPYC).", "Our DFT code, r²SCAN single point with band energies (12 atoms, 84 k-points, bands at 4 k-points): 15 s on 4 vCPUs (Intel Xeon).", "Our DFT code, r²SCAN DFPT Γ-point phonons, permittivity and Born charges with their ground state (12 atoms, 45 k-points, further k-points of its own for the field's response): 31 s on 16 vCPUs (AMD EPYC).", "pydefect, finite-size charge corrections, 14 runs: 2 to 4 s each on 4 vCPUs (AMD EPYC), summing to 39 s.", "Its runs, timed or not, include those on the perfect crystal, and any on an element, but not those behind its hull of competing phases."]}}